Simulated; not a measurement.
{"formula": "Sc2IrAgGa4", "space_group": "Amm2", "property": "electric field gradients and quadrupole couplings", "method": {"name": "r²SCAN", "program": "our DFT code", "known_error": "These runs use's own PAW data, which differ from the ground state's."}, "notes": ["The gradients are for atoms at rest. Vzz is the tensor's principal value of largest size. A coupling is the size of eQVzz/h, for the isotope's tabulated quadrupole moment Q (Stone, IAEA, INDC(NDS)-0833, 2021). A site's number counts its element's sites in the structure's order.", "Spin–orbit coupling is left out, which can move the gradients at and beside Ir. In our tests it moved some heavy elements' by next to nothing, and Bi's in Bi₂Se₃ by over half."], "caution": "Some of these results are doubtful; see the notes after them.", "structure": {"cell": {"a": 6.511, "b": 4.248, "c": 9.866}, "sites": [["Sc", "2a", 0, 0, 0], ["Sc", "2b", 0.5, 0, 0.168], ["Ir", "2a", 0, 0, 0.2849], ["Ag", "2b", 0.5, 0, 0.8799], ["Ga", "4c", 0.1965, 0, 0.7083], ["Ga", "4c", 0.2957, 0, 0.4546]], "relaxed_in": "r²SCAN", "starting_structure": "a calculated one from the Open Quantum Materials Database"}, "values": {"sites": {"Sc1": {"Vzz_1e21_V_per_m2": -3.75, "asymmetry": 0.77, "isotope": "45Sc", "quadrupole_coupling_size_MHz": 19.9, "highest_NQR_line_MHz": 4.0}, "Sc2": {"Vzz_1e21_V_per_m2": -0.59, "asymmetry": 0.8, "isotope": "45Sc", "quadrupole_coupling_size_MHz": 3.15, "highest_NQR_line_MHz": 0.629}, "Ir": {"Vzz_1e21_V_per_m2": 12.0, "asymmetry": 0.09, "Vzz_axis": "along a", "isotope": "191Ir", "quadrupole_coupling_size_MHz": 237, "highest_NQR_line_MHz": 119}, "Ag": {"Vzz_1e21_V_per_m2": 6.04, "asymmetry": 0.33}, "Ga1": {"Vzz_1e21_V_per_m2": 7.15, "asymmetry": 0.49, "isotope": "69Ga", "quadrupole_coupling_size_MHz": 29.6, "highest_NQR_line_MHz": 15.4}, "Ga2": {"Vzz_1e21_V_per_m2": -3.47, "asymmetry": 0.33, "isotope": "69Ga", "quadrupole_coupling_size_MHz": 14.3, "highest_NQR_line_MHz": 7.3}}}, "ground_state": {"method": "r²SCAN", "program": "our DFT code", "energy_above_hull_meV_per_atom": 72, "magnetic_order": "none"}, "repeats": [{"of": "a calculation of field gradients", "report": ["Electric field gradients at Ir, by VASP in r²SCAN, for the crystal at rest. Vzz is the tensor's principal value of largest size, in 10²¹ V/m², and η its asymmetry. C_Q is the size of eQVzz/h, for ¹⁹¹Ir, which has spin 3/2 and Q = +816 mb. Every atom is held where it was in our DFT code's calculation of the field gradients.", "Ir: Vzz = +10.8 along a and η = 0.17, so ¹⁹¹Ir has C_Q = 214 MHz and its NQR line at 107 MHz.", "Vzz at other sites: Sc1 −3.83, Sc2 −0.64, Ag +6.09, Ga1 +6.44, Ga2 −3.07.", "Spin–orbit coupling is left out, which can move the gradients at and beside Ir.", "The number of sites follows from the structure, which the repeat holds, so it isn't checked.", "In our repeats of about 150 crystals, VASP's gradients of over 10²¹ V/m² at Os to Hg differed in size from those of our DFT code by a median 19%, and were the larger four times in five."]}], "notes_on_the_results": {"notes": ["By Löwdin's projections in our DFT code, Ir's d orbitals hold 8.11 electrons, and dxy + dx²−y² − (dxz + dyz)/2 − dz² is +0.08, with z along the axis of Vzz. These counts move charge from anions to cations, so they compare only between sites with like neighbours, and to about 0.03 electron. A positive imbalance makes Vzz more positive, but uneven p orbitals, which aren't counted, often outweigh it.", "The gradient at Ir is less sure than the known error says.", "At Sc1, Sc2, Ag, Ga1 and Ga2, a coarser mesh of k-points may change the gradient by up to a quarter, or by 0.04 × 10²¹ V/m² where it is small."]}, "run_times": {"this_property": ["Our DFT code, r²SCAN single point with electric field gradients (8 atoms, 3,000 k-points): 4.6 min on 4 vCPUs (Intel Xeon).", "Our DFT code, r²SCAN single point with electric field gradients on a coarser k-mesh as a check (8 atoms, 1,350 k-points): 31 s on 4 vCPUs (Intel Xeon).", "Our DFT code, r²SCAN single point (8 atoms, 648 k-points): 56 s on 4 vCPUs (AMD EPYC).", "Together these used 24 vCPU-minutes."]}}